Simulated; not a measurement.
{"material": "HfO2 with Ti on 6.25% of the cation sites, as a (001) film at +2% biaxial strain", "series": ["Fluorite oxides with 2 Ti on cation sites, in a cell of 32 formula units, as a (001) film at +2% strain: the host changes", "HfO2 with 2 X on cation sites, in a cell of 32 formula units, as a (001) film at +2% strain: the element X changes", "HfO2 with 2 Ti on cation sites, in a cell of 32 formula units, as a (001) film: the strain changes", "HfO2 with n Ti on cation sites, in a cell of 32 formula units, as a (001) film at +2% strain: the number n changes"], "method": "Plane-wave PAW DFT in our DFT code, with static nuclei, in a neutral periodic cell of 32 formula units, Hf30Ti2O64. Structures were searched with the learned potential PET-MAD, which also proposed the steps, and relaxed on r²SCAN+rVV10's forces at the k-point (¼, ¼, ¼). Values in r²SCAN, PBEsol and LDA are each relaxed again in that functional, on its own lattice, and HSE06's are single points on the r²SCAN+rVV10 structures. Energies, gaps and charges are taken on four k-points that include Γ, after a search for lower electronic states, which also tries spin in the main method, and in the others if the gap is narrow. A gap is between the last filled and the first empty level there, a defect's included. The smooth cutoff is centred at 570 eV, or 510 eV in HSE06. The film is a bulk cell with no surfaces, whose plane is held at this strain from the same composition's stress-free polar phase (positive is tensile). It can stretch and shear out of that plane. The polar phase's long axis is a, its polar and spacer layers alternate along b, and its polar axis is c. Space groups are those of the pure oxides. Each phase was tested for a plateau by relaxing its atoms further, towards 0.001 eV/Å, and then its cell if they moved, and any fall of over 0.5 meV per formula unit was kept. The cations are in one fixed quasi-random arrangement. Coordinations are Hoppe's effective ones, with their weighted bond lengths. The search for the tetragonal phase leans against forms in which Hf and Zr lose their eighth bond, and of two searches for a sevenfold phase, one that keeps it whole is preferred to one that half collapses. Each rival phase is clamped to the same plane, in the lowest of the orientations that fit it best. The polar phase has the film's named orientation, and is listed again in its own lowest one, which is the fair match for its rivals. Lattices are in the first one's axes. The orientations that are tried follow the pure phase's shape and symmetry, so with dopants or vacancies an untried one can lie lower. The other methods keep the main one's orientations, which needn't be their lowest, as the functionals differ in how far they favour a denser one. A phase that wasn't found may last in an orientation that fits less well. Two cells' levels are lined up by the mean electrostatic potential at their O atoms. There is no vibrational, surface or interface energy.", "known_errors": ["The checks against measurements give mean differences, for r²SCAN+rVV10 unless another method is named. Our marks were set beforehand. A value's is in brackets, and changes between compositions or stresses have to be within 50% of their size, with 80% going the right way.", "The polar phase's lattice constants, against measured ones of HfO2 with Ce, Y or Zr and of ZrO2: 0.6% off on 16 values (mark 1%). This met our marks.", "The HSE06 gap, against a film of Hf0.5Zr0.5O2: 6% too high on 1 value (mark 10%). This met our marks.", "The tetragonal phase's energy over the monoclinic's at 0 K, against the heats of that change in hot HfO2 and ZrO2: 28% too high on 2 values (mark 30%); the change is 98% off. This missed our marks.", "Whether the dopants with which one lab found a high remanent polarisation (Y, La, Sr, Ba, Nd, Sm and Er) favour polar over monoclinic HfO2, at 6.25%, more than those with a low one (Al, Ga, In, Mg, Co and Ni): 42 of 42 pairs go the right way. This met our marks. The order within either group wasn't tested.", "Which way HfO2's phases move with more Y, Sr, Ba, Mg or Ce, against experiment: 5 of 6 go the right way. This met our marks. The wrong one is Mg's.", "Other dopants weren't checked, nor the effects of vacancies or strain.", "VASP's r²SCAN+rVV10 differs by 6% on 23 energies (of 36 meV per formula unit on average).", "In undoped crystals, on 33 energies (of 47 meV per formula unit on average), the differences from the RPA are 6% for r²SCAN+rVV10, 33% for r²SCAN, 13% for PBEsol, 35% for LDA and 50% for HSE06.", "A doped cell's stress-free phases are searched twice, the second time harder. So a lower form may remain.", "Another quasi-random arrangement of the dopants changed 84 energies between phases by 24% on average, and 28 meV per formula unit at most."], "energy_over_the_polar_phase_meV_per_formula_unit": {"monoclinic (P2₁/c)": {"r²SCAN+rVV10": -76.6, "r²SCAN": -92.4, "PBEsol": -92.4, "LDA": -84.7, "HSE06": -91.3, "methods_agree_on_the_sign": "yes"}, "antipolar orthorhombic (Pbca)": {"r²SCAN+rVV10": -19.1, "r²SCAN": -8.3, "PBEsol": -16.6, "LDA": -24.1, "HSE06": -2.2, "methods_agree_on_the_sign": "yes"}, "non-polar orthorhombic (Pbcn)": {"r²SCAN+rVV10": 112.6, "r²SCAN": 77.8, "PBEsol": 105.7, "LDA": 156.3, "HSE06": 42.1, "methods_agree_on_the_sign": "yes"}, "best-oriented polar": {"r²SCAN+rVV10": -13.0, "r²SCAN": -13.0, "PBEsol": -11.7, "LDA": -11.9, "HSE06": -9.8, "methods_agree_on_the_sign": "yes"}}, "lowest_of_these": {"r²SCAN+rVV10": "monoclinic", "r²SCAN": "monoclinic", "PBEsol": "monoclinic", "LDA": "monoclinic", "HSE06": "monoclinic"}, "changes": {"from": "HfO2 with Ti on 6.25% of the cation sites, as a (001) film at 0% biaxial strain", "the monoclinic (P2₁/c) phase's energy over that of the polar phase in the film's named orientation, in meV per formula unit": {"r²SCAN+rVV10": -34.6, "r²SCAN": -37.1, "PBEsol": -34.5, "LDA": -36.0, "HSE06": -30.4, "methods_agree_on_the_sign": "yes"}, "the antipolar orthorhombic (Pbca) phase's energy over that of the polar phase in the film's named orientation, in meV per formula unit": {"r²SCAN+rVV10": -3.7, "r²SCAN": 1.7, "PBEsol": -3.7, "LDA": -8.2, "HSE06": 4.1, "methods_agree_on_the_sign": "no"}, "the non-polar orthorhombic (Pbcn) phase's energy over that of the polar phase in the film's named orientation, in meV per formula unit": {"r²SCAN+rVV10": 47.9, "r²SCAN": 53.3, "PBEsol": 43.7, "LDA": 38.5, "HSE06": 52.8, "methods_agree_on_the_sign": "yes"}, "the best-oriented polar phase's energy over that of the polar phase in the film's named orientation, in meV per formula unit": {"r²SCAN+rVV10": -13.0, "r²SCAN": -13.0, "PBEsol": -11.7, "LDA": -11.9, "HSE06": -9.8, "methods_agree_on_the_sign": "yes"}, "the polar phase's gap, in eV": {"r²SCAN+rVV10": 0.04, "r²SCAN": 0.09, "PBEsol": 0.03, "LDA": -0.01, "HSE06": 0.04, "methods_agree_on_the_sign": "too close to tell"}, "the polar phase's last filled and first empty levels, in eV": {"HSE06": [-0.04, -0.01]}}, "phases": {"polar orthorhombic (Pca2₁)": {"search": "PET-MAD relaxed 17 starts, of which 17 kept this phase, and r²SCAN+rVV10 refined 1.", "r²SCAN+rVV10": {"a_b_c_A": [5.326, 5.098, 4.983], "angles_deg": [90.4, 90.0, 90.0], "volume_per_cation_site_A3": 33.83, "by_element": {"Ti": {"coordination": 5.4, "bond_A": 1.986, "bader_charge_e": 2.36}, "Hf": {"coordination": 6.6, "bond_A": 2.137, "bader_charge_e": 2.73}, "O": {"coordination": 3.3, "bond_A": 2.126, "bader_charge_e": -1.36}}, "mean_anion_shifts_from_fluorite_A": {"tetragonal_along_a": 0.388, "polar_along_c": 0.247, "antipolar_along_c": 0.268}, "mean_stress_in_the_plane_GPa": 7.7, "rms_shift_from_the_pure_phase_A": 0.1}, "r²SCAN": {"a_b_c_A": [5.347, 5.111, 5.002], "angles_deg": [90.5, 89.9, 90.0]}, "PBEsol": {"a_b_c_A": [5.323, 5.098, 4.978], "angles_deg": [90.4, 90.0, 90.0]}, "LDA": {"a_b_c_A": [5.273, 5.057, 4.925], "angles_deg": [90.3, 90.0, 90.0]}, "gap_eV": {"r²SCAN+rVV10": 3.42, "r²SCAN": 3.47, "PBEsol": 3.03, "LDA": 3.01, "HSE06": 4.71}}, "monoclinic (P2₁/c)": {"search": "PET-MAD relaxed 18 starts, of which 18 kept this phase, and r²SCAN+rVV10 refined 2.", "r²SCAN+rVV10": {"a_b_c_A": [5.326, 5.098, 5.098], "angles_deg": [90.0, 99.6, 90.0], "volume_per_cation_site_A3": 34.12, "by_element": {"Ti": {"coordination": 5.6, "bond_A": 1.999, "bader_charge_e": 2.35}, "Hf": {"coordination": 6.7, "bond_A": 2.121, "bader_charge_e": 2.72}, "O": {"coordination": 3.4, "bond_A": 2.116, "bader_charge_e": -1.35}}, "mean_stress_in_the_plane_GPa": -0.2}, "r²SCAN": {"a_b_c_A": [5.347, 5.111, 5.109], "angles_deg": [90.0, 99.6, 90.0]}, "PBEsol": {"a_b_c_A": [5.323, 5.098, 5.097], "angles_deg": [90.0, 99.9, 90.0]}, "LDA": {"a_b_c_A": [5.273, 5.057, 5.054], "angles_deg": [90.0, 100.0, 90.0]}, "gap_eV": {"r²SCAN+rVV10": 3.35, "r²SCAN": 3.36, "PBEsol": 2.96, "LDA": 2.96, "HSE06": 4.62}, "last_filled_and_first_empty_levels'_shifts_from_the_polar_phase_eV": {"HSE06": [0.11, 0.02]}}, "antipolar orthorhombic (Pbca)": {"search": "PET-MAD relaxed 18 starts, of which 18 kept this phase, and r²SCAN+rVV10 refined 1.", "r²SCAN+rVV10": {"a_b_c_A": [5.326, 5.098, 4.898], "volume_per_cation_site_A3": 33.25, "by_element": {"Ti": {"coordination": 6.2, "bond_A": 2.05, "bader_charge_e": 2.35}, "Hf": {"coordination": 6.8, "bond_A": 2.146, "bader_charge_e": 2.73}, "O": {"coordination": 3.4, "bond_A": 2.136, "bader_charge_e": -1.35}}, "mean_stress_in_the_plane_GPa": 8.0}, "r²SCAN": {"a_b_c_A": [5.347, 5.111, 4.911]}, "PBEsol": {"a_b_c_A": [5.323, 5.098, 4.896]}, "LDA": {"a_b_c_A": [5.273, 5.057, 4.853]}, "gap_eV": {"r²SCAN+rVV10": 3.35, "r²SCAN": 3.33, "PBEsol": 2.97, "LDA": 2.98, "HSE06": 4.62}, "last_filled_and_first_empty_levels'_shifts_from_the_polar_phase_eV": {"HSE06": [-0.08, -0.17]}}, "tetragonal (P4₂/nmc)": {"search": "PET-MAD relaxed 1 start, of which 0 kept this phase, and r²SCAN+rVV10 refined 1.", "not_found": "In r²SCAN+rVV10 it relaxed to a structure nearer to the monoclinic phase. It ended 0.06 Å rms from the pure monoclinic phase, with 0 atoms over 0.7 Å from its sites, and 7% of the way to the Pbcn phase. That end lies at -76.5 meV per formula unit from the polar phase."}, "non-polar orthorhombic (Pbcn)": {"search": "PET-MAD relaxed 19 starts, of which 17 kept this phase, and r²SCAN+rVV10 refined 1.", "r²SCAN+rVV10": {"a_b_c_A": [5.326, 5.098, 5.505], "volume_per_cation_site_A3": 37.37, "by_element": {"Ti": {"coordination": 5.8, "bond_A": 2.003, "bader_charge_e": 2.38}, "Hf": {"coordination": 5.9, "bond_A": 2.108, "bader_charge_e": 2.75}, "O": {"coordination": 2.9, "bond_A": 2.1, "bader_charge_e": -1.36}}, "mean_stress_in_the_plane_GPa": 12.4}, "r²SCAN": {"a_b_c_A": [5.347, 5.111, 5.523]}, "PBEsol": {"a_b_c_A": [5.323, 5.098, 5.506]}, "LDA": {"a_b_c_A": [5.273, 5.057, 5.45]}, "gap_eV": {"r²SCAN+rVV10": 3.45, "r²SCAN": 3.39, "PBEsol": 3.07, "LDA": 3.14, "HSE06": 4.74}, "last_filled_and_first_empty_levels'_shifts_from_the_polar_phase_eV": {"HSE06": [-0.08, -0.05]}}, "best-oriented polar": {"search": "PET-MAD relaxed 18 starts, of which 18 kept this phase, and r²SCAN+rVV10 refined 2.", "r²SCAN+rVV10": {"a_b_c_A": [5.326, 5.098, 4.95], "angles_deg": [90.4, 90.0, 90.0], "volume_per_cation_site_A3": 33.61, "by_element": {"Ti": {"coordination": 5.5, "bond_A": 1.989, "bader_charge_e": 2.36}, "Hf": {"coordination": 6.6, "bond_A": 2.134, "bader_charge_e": 2.73}, "O": {"coordination": 3.3, "bond_A": 2.123, "bader_charge_e": -1.35}}, "mean_stress_in_the_plane_GPa": 5.6}, "r²SCAN": {"a_b_c_A": [5.347, 5.111, 4.969], "angles_deg": [90.4, 90.0, 90.0]}, "PBEsol": {"a_b_c_A": [5.323, 5.098, 4.948], "angles_deg": [90.4, 90.0, 90.0]}, "LDA": {"a_b_c_A": [5.273, 5.057, 4.899], "angles_deg": [90.3, 90.0, 90.0]}, "gap_eV": {"r²SCAN+rVV10": 3.43, "r²SCAN": 3.47, "PBEsol": 3.03, "LDA": 3.03, "HSE06": 4.72}, "last_filled_and_first_empty_levels'_shifts_from_the_polar_phase_eV": {"HSE06": [-0.01, 0.0]}}}, "r²SCAN+rVV10_structure_of_the_polar_phase": {"cell_A": [[10.653, 0.0, 0.0], [0.0, 10.197, 0.0], [0.001, -0.069, 9.966]], "fractional_positions": {"Ti": "0.0258 0.9979 0.0059; 0.2255 0.4977 0.2595", "Hf": "0.0165 0.0082 0.5000; 0.9857 0.2375 0.2447; 0.9819 0.2407 0.7528; 0.0203 0.5082 0.0037; 0.0120 0.5062 0.5009; 0.9865 0.7421 0.2525; 0.9849 0.7443 0.7503; 0.2360 0.0092 0.2500; 0.2313 0.0055 0.7541; 0.2640 0.2459 0.0023; 0.2654 0.2405 0.5014; 0.2319 0.5086 0.7477; 0.2691 0.7392 0.0027; 0.2632 0.7388 0.4945; 0.5135 0.0094 0.9994; 0.5147 0.0082 0.4986; 0.4878 0.2465 0.2519; 0.4822 0.2451 0.7496; 0.5179 0.5108 0.9965; 0.5155 0.5071 0.4979; 0.4860 0.7435 0.2488; 0.4813 0.7436 0.7459; 0.7354 0.0076 0.2461; 0.7314 0.0103 0.7485; 0.7652 0.2445 0.9976; 0.7673 0.2426 0.4976; 0.7366 0.5069 0.2489; 0.7349 0.5112 0.7488; 0.7657 0.7472 0.0012; 0.7645 0.7447 0.5000", "O": "0.1415 0.1435 0.1280; 0.1136 0.1432 0.3771; 0.1376 0.1428 0.6292; 0.1013 0.1327 0.8818; 0.0706 0.4069 0.1800; 0.1829 0.4094 0.4243; 0.0667 0.4077 0.6757; 0.1812 0.4064 0.9230; 0.1495 0.6328 0.1323; 0.1088 0.6394 0.3775; 0.1348 0.6440 0.6264; 0.1123 0.6459 0.8795; 0.0688 0.9078 0.1717; 0.1801 0.9058 0.4226; 0.0668 0.9085 0.6761; 0.1819 0.9088 0.9333; 0.3900 0.1179 0.1251; 0.3633 0.1072 0.3747; 0.3864 0.1087 0.6247; 0.3557 0.1131 0.8753; 0.3149 0.3580 0.1827; 0.4327 0.3395 0.4305; 0.3168 0.3442 0.6762; 0.4310 0.3444 0.9294; 0.4017 0.6227 0.1128; 0.3547 0.6035 0.3617; 0.3847 0.6086 0.6167; 0.3620 0.6082 0.8685; 0.3206 0.8478 0.1757; 0.4303 0.8397 0.4281; 0.3141 0.8417 0.6753; 0.4297 0.8467 0.9214; 0.6408 0.1427 0.1229; 0.6131 0.1423 0.3722; 0.6362 0.1446 0.6225; 0.6045 0.1417 0.8734; 0.5690 0.4092 0.1754; 0.6816 0.4071 0.4251; 0.5665 0.4114 0.6779; 0.6842 0.4103 0.9245; 0.6459 0.6411 0.1229; 0.6108 0.6409 0.3726; 0.6363 0.6431 0.6222; 0.6118 0.6464 0.8725; 0.5685 0.9086 0.1748; 0.6815 0.9091 0.4255; 0.5658 0.9087 0.6748; 0.6826 0.9114 0.9280; 0.8958 0.1027 0.1121; 0.8642 0.1078 0.3676; 0.8870 0.1091 0.6191; 0.8494 0.1230 0.8627; 0.8209 0.3403 0.1769; 0.9326 0.3414 0.4239; 0.8184 0.3463 0.6730; 0.9328 0.3477 0.9275; 0.8939 0.6099 0.1252; 0.8608 0.6092 0.3748; 0.8866 0.6104 0.6247; 0.8626 0.6175 0.8748; 0.8190 0.8406 0.1806; 0.9318 0.8429 0.4281; 0.8176 0.8434 0.6793; 0.9365 0.8589 0.9306"}}, "run_times": ["one phase's search with PET-MAD, and its r²SCAN+rVV10 relaxations in our DFT code, 5 runs (96 atoms): 180 to 421 s each on 4 vCPUs (AMD EPYC).", "one phase's search with PET-MAD, and its r²SCAN+rVV10 relaxations in our DFT code, 5 runs (96 atoms): 135 to 474 s each on 8 vCPUs (AMD EPYC).", "tighter r²SCAN+rVV10 relaxations of the phases in our DFT code, 6 runs (96 atoms): 69 to 313 s each on 8 vCPUs (AMD EPYC, Intel Xeon).", "one phase's r²SCAN+rVV10 relaxations in our DFT code as a clamped film, with starts and steps from PET-MAD, 6 runs (96 atoms): 163 to 336 s each on 8 vCPUs (Intel Xeon).", "r²SCAN+rVV10 single points in our DFT code, with a search for lower electronic states and Bader charges (96 atoms): 1,707 s on 8 vCPUs (AMD EPYC).", "the phases, bands and saddle relaxed again in r²SCAN, in our DFT code, with steps from PET-MAD (96 atoms): 4,725 s on 8 vCPUs (Intel Xeon).", "tighter r²SCAN relaxations of the phases in our DFT code (96 atoms): 511 s on 8 vCPUs (Intel Xeon).", "r²SCAN single points in our DFT code, with a search for lower electronic states (96 atoms): 1,597 s on 8 vCPUs (Intel Xeon).", "the phases, bands and saddle relaxed again in PBEsol, in our DFT code, with steps from PET-MAD (96 atoms): 3,094 s on 8 vCPUs (Intel Xeon).", "tighter PBEsol relaxations of the phases in our DFT code (96 atoms): 267 s on 8 vCPUs (AMD EPYC).", "PBEsol single points in our DFT code, with a search for lower electronic states (96 atoms): 257 s on 8 vCPUs (AMD EPYC).", "the phases, bands and saddle relaxed again in LDA, in our DFT code, with steps from PET-MAD (96 atoms): 2,691 s on 8 vCPUs (AMD EPYC).", "tighter LDA relaxations of the phases in our DFT code (96 atoms): 267 s on 8 vCPUs (AMD EPYC).", "LDA single points in our DFT code, with a search for lower electronic states (96 atoms): 984 s on 8 vCPUs (Intel Xeon).", "HSE06 single points in our DFT code, with a search for lower electronic states (96 atoms): 3,809 s on 16 vCPUs (Intel Xeon).", "HSE06 single points in our DFT code, with a search for lower electronic states (96 atoms): 82 s on one H100."]}